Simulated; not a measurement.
{"formula": "FeRhIr", "space_group": "P3m1", "property": "magnetic ground state among collinear orders", "method": {"name": "r²SCAN", "program": "dft", "known_error": "On metals of V to Ni other than oxides and halides in our tests, it told rightly whether a magnet has a net moment or is an antiferromagnet in 82 of 96, made strong magnets' net moments 14% too large on average, and gave moments to 13 of 22 that have no magnetic order. Its competing phases and elements may have used any of our builds. Put on one zero, their energies agreed within 0.13 meV per atom in nine of ten, but about one magnetic run in fifty ended in another state."}, "notes": ["The moments are spins alone, and a site's is that within a sphere whose radius is about 0.4 of its atom's shortest bond.", "The values with spin–orbit coupling rest on a further run, with no atom moved and the spins started along c. All the others leave it out.", "r²SCAN puts the magnetic metals Cr, Fe and Co too low in energy beside many of their compounds, so one that has been made can seem unstable, most of all where that element is among its competing phases.", "Plain r²SCAN's moments in the antiferromagnetic metals that we tested were about right where the measured ones are large, but 1 to 2 μB too high where those are about 2 μB or less. Plain r²SCAN also gives moments, small or large, to many metals that have no magnetic order."], "caution": "Some of these results are doubtful; see the notes after them.", "values": {"magnetic_order": "antiferromagnetic", "kind_of_order_is_decided_in_this_method": true, "net_moment_μB_per_formula_unit": 0.0, "site_moments_μB": {"Fe": [3.13, -3.13], "Rh": [0.48, -0.48], "Ir": [0.16, -0.16]}, "with_spin_orbit": {"sizes_of_spin_moments_μB": {"Fe": 3.13, "Rh": 0.52}}, "without_it_on_the_same_k_points": {"sizes_of_spin_moments_μB": {"Fe": 3.14, "Rh": 0.53}}, "list_of_orders": [{"order": "the ground state's order (spins opposed in none of the Fe–Fe pairs at 2.69 Å, none at 4.66 Å and all at 6.45 Å)", "energy_meV_per_magnetic_atom": -24}, {"order": "parallel spins", "energy_meV_per_magnetic_atom": 0}, {"order": "spins opposed in 1/3 of the Fe–Fe pairs at 2.69 Å, 2/3 at 4.66 Å and none at 6.45 Å", "energy_meV_per_magnetic_atom": 30}, {"order": "spins opposed in 2/3 of the Fe–Fe pairs at 2.69 Å, 1/3 at 4.66 Å and none at 6.45 Å", "energy_meV_per_magnetic_atom": 49}]}, "structure": {"cell": {"a": 2.695, "c": 6.45}, "sites": [["Fe", "1a", 0, 0, 0], ["Rh", "1b", "1/3", "2/3", 0.3213], ["Ir", "1c", "2/3", "1/3", 0.6776]], "relaxed_in": "r²SCAN", "starting_structure": "a calculated one from the Alexandria database"}, "ground_state": {"method": "r²SCAN", "program": "dft", "energy_above_hull_meV_per_atom": 108}, "notes_on_the_results": {"notes": ["By their coarse meshes of k-points, the list's energies can be several meV off.", "Spins are parallel out to 5.39 Å, and opposed in all of the Fe–Fe pairs at 6.45 Å and in all at 6.99 Å. The spins form alternating (001) layers, 6.5 Å apart.", "This is the lowest state found from eight collinear starts. The list's distances and energies, per Fe, are from rougher runs with fewer k-points, on the structure relaxed from parallel spins. With the two compared states relaxed and with the full k-points, this state lies 23 meV per Fe below parallel spins. The list leaves out further states, from +52 up."]}}